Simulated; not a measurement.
{"material": "amorphous SiO₂/largely crystalline HfO₂ with an oxide layer of 75% Pr and 25% P", "family": "dipole layers between amorphous silica and largely crystalline hafnia", "design": {"dopant": "Pr", "codopant": "P", "share": 25}, "added_cations_1e14_per_cm2": {"P": 1.81, "Pr": 5.44}, "method": "Learned potentials made this structure. NEP89 quenched the two films, and PET-MAD relaxed them, and then, with every mass set to 25 u, melted the middle of the stack at 5000 K, held it at 3200 K for 4.5 ps, cooled it to 1400 K in 9 ps and then to 100 K, and relaxed it. r²SCAN in our DFT code at 500 eV (PAW, Γ point, dipole correction) then relaxed it for up to 12 steps, towards 0.12 eV/Å. Atoms tagged 0 stayed where the potentials put them, and those tagged 2 moved as one body. The undoped stacks' and crystalline oxides' values were calculated beforehand in our DFT code, with the same PAW files. A threshold shift is the vacuum step of a blank, which is the same stack with a layer of HfO₂, less this stack's. The learned potential is poor for open 4f shells, so it melted La in place of Pr, and only the DFT relaxation tells the two apart. There Pr is trivalent, with its 4f electrons held in the core, so their levels are left out of the gap. In trials with P alone, no chain of bonds joined the silica to the hafnia in 3 of 16 cells. The shift of such a cell is that of two separate faces with the oxide between them, and not of a bonded gate stack.", "check_against_measurements": "This method missed its check: for six elements, differences between mean shifts were 0.32 V off, where 0.25 was allowed and predicting no change gives 0.44. That supports a large change's direction, and not its size. The other quantities are unchecked. No measured shift was compared for P. No measured shift was compared for Pr.", "limits": "There is no silicon channel, gate metal or fixed charge, and the layer was put at the interface by hand. The potentials have no explicit long-range electrostatics. PET-MAD's energies favour large dipoles more than r²SCAN's do, so it probably exaggerates differences between layers. The slab's free faces can set its gap. The melt's height is fixed by an assumed volume for each oxide, which the added thickness mostly repeats.", "note": "This is one small glass. Its step scatters from glass to glass by 0.6 to 1.2 V, depending on the layer, so only the mean of many is a prediction. A state's shares are as our DFT code divides it among the atoms, and another division would give other shares.", "caution": "Some of these results are doubtful; see the notes after them.", "zero_of_the_shifts": "The blank only adds HfO₂ to HfO₂, which should shift nothing, yet its vacuum step lies 0.26 ± 0.05 V from that of the stack with no layer, for an unknown cause. So the zero of these shifts is unsure by about that much, and those from the blank were mostly more negative than the measured ones.", "threshold_shift_of_all_cells_V": {"mean": -0.484, "standard_error": 0.085, "cells": 127, "mean_from_the_stack_with_no_layer": -0.223}, "r2SCAN": {"vacuum_step_hafnia_less_silica_eV": -1.218, "slab_gap_eV": 3.871, "highest_filled_state_shares": {"O": 0.95, "Si": 0.01, "Hf": 0.01, "Pr": 0.02, "P": 0.0}, "lowest_empty_state_shares": {"O": 0.39, "Si": 0.01, "Hf": 0.05, "Pr": 0.55, "P": 0.0}, "threshold_shift_V": -0.197, "largest_force_left_eV_per_angstrom": 0.025, "dopants": {"P": {"effective_coordination_number": 3.84, "oxygen_bond_angstrom": 1.54, "share_of_its_oxygens_on_Si": 0.0, "share_of_its_oxygens_on_Hf": 0.88}, "Pr": {"effective_coordination_number": 5.62, "oxygen_bond_angstrom": 2.441, "share_of_its_oxygens_on_Si": 0.23, "share_of_its_oxygens_on_Hf": 0.77}}, "Si_O_Si_bridges": 45, "oxygens_on_one_Si": 6, "O_O_bonds": 0}, "structure_from_the_learned_potentials": {"cell_angstrom": [10.5, 10.5, 30.0], "elements": "O O O O O Si Si O Si Si Si O Si Si O O O Si O Si Si O O Si Si Si O O O O O Si O O O O O O O O Si O O O Si O O O O O O O O Si O O O Si Si O Si Si Si O Si O Si O O O O O Hf O O O Hf O Hf O O O O O O O Hf O O O Hf Hf O O O O Hf O O O O O O Hf Hf O Hf O Hf O O Hf O O Hf Hf O O Hf O Hf O Hf O Hf O Hf O O Hf O Hf O O Hf O O O O O O O Hf Hf Pr O Pr Pr Pr O Pr O O O P P O O O O O O O O Pr O", "tags": "1010110000001111001011010011000100110011101000010101110010110100101101102112222212121122122122212121111111122221112221122112111222121212212112111111111111111111111111", "positions_angstrom": [[9.241, 7.765, 10.889], [6.463, 9.793, 5.497], [8.306, 5.941, 12.546], [7.145, 3.904, 5.878], [7.314, 3.678, 11.928], [9.286, 0.846, 9.231], [5.062, 9.721, 6.335], [4.737, 3.018, 6.421], [2.286, 0.317, 6.414], [1.471, 7.931, 7.684], [6.609, 5.971, 8.77], [3.157, 4.156, 8.151], [3.437, 6.378, 11.608], [8.41, 7.557, 12.278], [1.05, 8.105, 9.299], [4.232, 5.535, 12.708], [5.326, 6.929, 8.396], [5.747, 4.28, 6.613], [4.38, 7.618, 11.092], [3.699, 2.698, 7.611], [0.025, 8.693, 10.43], [5.199, 2.443, 11.407], [3.79, 0.089, 5.779], [6.271, 2.637, 12.645], [8.681, 3.822, 6.446], [6.807, 9.943, 8.764], [9.88, 10.082, 9.988], [2.205, 6.988, 12.559], [4.597, 8.189, 6.225], [6.177, 4.528, 8.164], [0.676, 4.201, 8.79], [3.976, 2.057, 10.414], [8.748, 3.639, 8.066], [8.982, 10.395, 5.558], [4.071, 5.013, 15.626], [6.858, 5.798, 10.35], [1.889, 9.407, 7.126], [8.011, 6.479, 8.049], [9.753, 2.198, 9.979], [7.648, 0.759, 9.227], [2.222, 4.316, 9.467], [4.516, 2.015, 8.83], [9.1, 8.247, 13.524], [9.978, 0.842, 7.774], [9.97, 1.032, 6.158], [5.452, 10.163, 7.874], [8.366, 7.775, 5.735], [2.666, 3.062, 10.415], [2.732, 6.909, 7.431], [0.794, 9.016, 11.809], [0.962, 0.732, 5.55], [2.881, 9.525, 13.216], [3.372, 0.69, 11.086], [1.684, 8.49, 13.021], [9.45, 2.54, 5.799], [2.49, 1.681, 7.288], [6.804, 7.877, 12.287], [7.912, 9.303, 6.076], [5.658, 8.595, 11.382], [6.41, 9.037, 10.024], [9.066, 6.73, 6.79], [7.925, 4.976, 11.288], [4.341, 6.862, 7.086], [4.889, 5.607, 6.181], [3.853, 0.165, 12.574], [9.337, 5.275, 6.108], [9.746, 3.674, 9.324], [7.13, 1.455, 13.292], [0.046, 7.358, 7.12], [2.654, 5.632, 10.356], [9.26, 4.71, 10.446], [7.828, 9.237, 7.71], [9.574, 9.417, 22.963], [3.749, 7.648, 18.788], [1.843, 5.639, 19.841], [0.187, 0.668, 22.684], [6.906, 7.667, 24.054], [5.754, 2.417, 24.493], [4.315, 2.416, 22.974], [2.946, 9.409, 24.436], [9.257, 9.252, 20.908], [0.502, 5.918, 24.499], [2.138, 0.675, 16.025], [5.755, 5.921, 24.493], [9.671, 5.01, 18.401], [3.174, 0.526, 18.824], [6.907, 4.168, 24.059], [2.945, 5.912, 24.447], [8.392, 3.055, 17.691], [0.188, 4.166, 22.687], [9.572, 2.418, 22.966], [2.568, 7.53, 20.336], [2.909, 0.666, 22.488], [5.435, 4.166, 22.677], [2.946, 2.408, 24.452], [8.703, 4.09, 15.132], [9.573, 5.918, 22.962], [3.917, 2.224, 20.796], [0.503, 2.415, 24.503], [1.283, 4.025, 17.347], [8.412, 8.76, 18.49], [6.331, 7.035, 18.447], [0.853, 7.754, 18.982], [5.034, 0.393, 19.556], [0.904, 5.952, 18.028], [6.426, 1.725, 19.505], [4.718, 6.103, 17.504], [5.436, 7.664, 22.668], [4.318, 5.914, 22.973], [2.912, 7.654, 22.488], [8.194, 2.421, 24.431], [9.592, 8.442, 15.401], [5.497, 9.82, 17.918], [4.076, 5.959, 20.927], [1.655, 7.663, 24.073], [1.653, 4.162, 24.079], [8.162, 4.167, 22.474], [8.072, 9.72, 15.933], [6.479, 3.241, 18.266], [8.162, 0.672, 22.474], [6.903, 0.668, 24.057], [7.941, 7.107, 15.883], [2.053, 0.997, 20.408], [8.194, 9.418, 24.424], [3.245, 4.174, 20.275], [0.233, 0.923, 19.338], [10.247, 9.426, 19.269], [2.91, 4.155, 22.495], [0.504, 9.415, 24.5], [4.319, 9.414, 22.965], [1.558, 2.974, 19.898], [1.655, 0.664, 24.075], [5.928, 2.118, 16.676], [0.19, 7.668, 22.679], [8.556, 5.233, 16.641], [5.755, 9.417, 24.487], [8.194, 5.921, 24.426], [1.692, 9.474, 20.522], [8.164, 7.665, 22.472], [4.482, 4.286, 18.617], [6.494, 4.976, 16.874], [5.433, 0.668, 22.672], [10.436, 2.939, 18.475], [6.87, 8.524, 17.074], [3.232, 9.104, 17.061], [1.12, 8.108, 14.498], [1.941, 5.826, 14.909], [5.952, 5.682, 14.308], [4.088, 2.553, 15.522], [10.362, 0.087, 14.866], [8.082, 1.722, 15.353], [0.446, 9.622, 17.021], [10.374, 6.516, 16.249], [4.007, 1.276, 13.698], [0.633, 0.438, 16.142], [8.385, 4.363, 20.807], [5.674, 3.457, 13.943], [9.056, 5.737, 20.893], [2.541, 6.66, 16.855], [5.225, 9.862, 12.249], [5.117, 7.659, 16.155], [10.409, 1.646, 16.771], [7.092, 4.425, 20.057], [9.286, 3.155, 20.549], [7.13, 7.983, 20.395], [4.909, 9.401, 20.848]]}, "structure_after_r2SCAN": {"cell_angstrom": [10.5, 10.5, 30.0], "elements": "O O O O O Si Si O Si Si Si O Si Si O O O Si O Si Si O O Si Si Si O O O O O Si O O O O O O O O Si O O O Si O O O O O O O O Si O O O Si Si O Si Si Si O Si O Si O O O O O Hf O O O Hf O Hf O O O O O O O Hf O O O Hf Hf O O O O Hf O O O O O O Hf Hf O Hf O Hf O O Hf O O Hf Hf O O Hf O Hf O Hf O Hf O Hf O O Hf O Hf O O Hf O O O O O O O Hf Hf Pr O Pr Pr Pr O Pr O O O P P O O O O O O O O Pr O", "tags": "1010110000001111001011010011000100110011101000010101110010110100101101102112222212121122122122212121111111122221112221122112111222121212212112111111111111111111111111", "positions_angstrom": [[9.267, 7.681, 10.796], [6.463, 9.793, 5.497], [8.301, 5.901, 12.504], [7.145, 3.904, 5.878], [7.258, 3.646, 11.838], [9.247, 0.845, 9.212], [5.062, 9.721, 6.335], [4.737, 3.018, 6.421], [2.286, 0.317, 6.414], [1.471, 7.931, 7.684], [6.609, 5.971, 8.77], [3.157, 4.156, 8.151], [3.371, 6.423, 11.528], [8.418, 7.503, 12.178], [1.068, 8.125, 9.29], [3.997, 5.614, 12.761], [5.326, 6.929, 8.396], [5.747, 4.28, 6.613], [4.405, 7.59, 11.043], [3.699, 2.698, 7.611], [-0.004, 8.696, 10.384], [5.135, 2.449, 11.333], [3.79, 0.089, 5.779], [6.21, 2.603, 12.557], [8.681, 3.822, 6.446], [6.807, 9.943, 8.764], [9.757, 10.023, 9.914], [2.048, 7.061, 12.292], [4.597, 8.189, 6.225], [6.177, 4.528, 8.164], [0.676, 4.201, 8.79], [3.925, 2.024, 10.376], [8.748, 3.639, 8.066], [8.982, 10.395, 5.558], [4.041, 4.948, 15.461], [6.861, 5.794, 10.342], [1.889, 9.407, 7.126], [8.011, 6.479, 8.049], [9.759, 2.177, 9.971], [7.61, 0.796, 9.187], [2.211, 4.294, 9.447], [4.516, 2.015, 8.83], [9.186, 8.228, 13.34], [9.978, 0.842, 7.774], [9.97, 1.032, 6.158], [5.452, 10.163, 7.874], [8.366, 7.775, 5.735], [2.611, 3.025, 10.392], [2.732, 6.909, 7.431], [0.733, 9.168, 11.741], [0.962, 0.732, 5.55], [2.911, 9.456, 13.115], [3.356, 0.622, 10.986], [1.626, 8.54, 12.901], [9.45, 2.54, 5.799], [2.49, 1.681, 7.288], [6.814, 7.838, 12.246], [7.912, 9.303, 6.076], [5.673, 8.574, 11.353], [6.442, 9.012, 10.006], [9.066, 6.73, 6.79], [7.918, 4.934, 11.256], [4.341, 6.862, 7.086], [4.889, 5.607, 6.181], [3.843, 0.132, 12.484], [9.337, 5.275, 6.108], [9.753, 3.653, 9.316], [7.061, 1.386, 13.114], [0.046, 7.358, 7.12], [2.676, 5.614, 10.284], [9.271, 4.68, 10.444], [7.828, 9.237, 7.71], [9.569, 9.335, 22.559], [3.689, 7.658, 18.474], [1.85, 5.509, 19.407], [0.182, 0.585, 22.279], [6.901, 7.584, 23.65], [5.75, 2.335, 24.089], [4.31, 2.333, 22.569], [2.941, 9.326, 24.032], [9.216, 9.204, 20.521], [0.497, 5.835, 24.095], [2.113, 0.647, 15.734], [5.75, 5.838, 24.089], [9.716, 4.863, 18.055], [3.138, 0.404, 18.434], [6.902, 4.085, 23.655], [2.94, 5.829, 24.043], [8.357, 2.994, 17.318], [0.183, 4.083, 22.282], [9.567, 2.335, 22.562], [2.478, 7.413, 19.953], [2.904, 0.583, 22.084], [5.43, 4.083, 22.273], [2.941, 2.325, 24.048], [8.498, 4.024, 14.788], [9.568, 5.835, 22.558], [3.916, 2.116, 20.381], [0.498, 2.332, 24.099], [1.323, 3.897, 16.946], [8.421, 8.657, 18.089], [6.261, 7.022, 18.139], [0.752, 7.597, 18.648], [5.034, 0.352, 19.129], [0.91, 5.842, 17.608], [6.45, 1.655, 19.162], [4.646, 6.064, 17.26], [5.431, 7.581, 22.264], [4.313, 5.831, 22.568], [2.907, 7.571, 22.083], [8.189, 2.338, 24.027], [9.596, 8.355, 15.224], [5.451, 9.787, 17.468], [4.042, 5.865, 20.526], [1.65, 7.58, 23.668], [1.648, 4.08, 23.675], [8.158, 4.085, 22.07], [8.054, 9.659, 15.64], [6.457, 3.192, 17.945], [8.157, 0.589, 22.07], [6.898, 0.585, 23.652], [7.895, 7.015, 15.57], [2.027, 0.89, 20.011], [8.189, 9.335, 24.02], [3.222, 4.066, 19.9], [0.216, 0.827, 18.952], [10.23, 9.327, 18.897], [2.905, 4.072, 22.091], [0.499, 9.332, 24.096], [4.314, 9.331, 22.561], [1.543, 2.869, 19.522], [1.65, 0.581, 23.67], [5.874, 2.035, 16.415], [0.186, 7.585, 22.274], [8.542, 5.115, 16.319], [5.75, 9.335, 24.082], [8.19, 5.839, 24.022], [1.644, 9.37, 20.141], [8.16, 7.583, 22.067], [4.472, 4.176, 18.266], [6.47, 4.95, 16.601], [5.428, 0.585, 22.267], [10.452, 2.839, 18.101], [6.822, 8.435, 16.717], [3.219, 9.049, 16.653], [1.171, 8.088, 14.388], [2.078, 5.792, 14.521], [6.004, 5.627, 14.205], [3.962, 2.571, 15.4], [10.383, -0.006, 14.524], [8.0, 1.609, 15.17], [0.442, 9.566, 16.705], [10.32, 6.39, 15.902], [3.938, 1.27, 13.565], [0.614, 0.374, 15.8], [8.412, 4.279, 20.415], [5.582, 3.42, 13.815], [9.107, 5.635, 20.497], [2.536, 6.662, 16.547], [5.234, 9.842, 12.204], [5.089, 7.546, 15.807], [10.346, 1.57, 16.398], [7.113, 4.369, 19.681], [9.278, 3.044, 20.173], [7.109, 8.029, 20.036], [5.078, 9.374, 20.421]]}, "notes_on_the_results": {"known_limit": "Where our DFT code holds a lanthanide's 4f shell in the core, it uses pslibrary's PAW files with an added f projector. That projector was set by agreement with VASP, so a repeat in VASP isn't wholly independent. "}, "run_times": ["melt and quench of 2 cells with the learned potential PET-MAD, 64 runs (166 atoms): 2,110 to 5,185 s each on 4 vCPUs (AMD EPYC, Intel Xeon).", "r²SCAN relaxation in our DFT code, 127 runs (166 atoms): 153 to 1,042 s each on 16 vCPUs (AMD EPYC, Intel Xeon).", "HSE06 single point in our DFT code, 4 runs (166 atoms): 473 to 722 s each on 16 vCPUs (AMD EPYC)."]}